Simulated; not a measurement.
{"formula": "Zr3Zn3C", "space_group": "Fd-3m", "property": "plasma frequency and Fermi velocity", "method": {"name": "r²SCAN", "program": "The DFT code and BoltzTraP2 26.3.1", "known_error": "In our tests on 28 metals, its plasma frequencies missed the measured ones by 13% in the median and were mostly too high, most of all in the magnets Fe and FeSn, at 1.7 and 2.6 times the measured."}, "notes": ["BoltzTraP2 interpolated the bands from 29 irreducible k-points. The sums over the Fermi surface are at 300 K, without spin–orbit coupling. The plasma frequency is Drude's, unscreened. All electrons are taken to have one mean free path λ, which isn't calculated. Correlations that make electrons heavier are left out."], "structure": {"origin_choice": 2, "cell": {"a": 12.182}, "sites": [["Zr", "48f", 0.4342, 0.125, 0.125], ["Zn", "16c", 0, 0, 0], ["Zn", "32e", 0.2047, 0.2047, 0.2047], ["C", "16d", 0.5, 0.5, 0.5]], "relaxed_in": "r²SCAN", "starting_structure": "a calculated one from the Materials Project"}, "values": {"plasma_frequency_eV": 1.62, "rms_fermi_velocity_1e5_m_per_s": 1.43, "resistivity_times_mean_free_path_1e-16_ohm_m2": 30.5}, "ground_state": {"method": "r²SCAN", "program": "dft", "energy_above_hull_meV_per_atom": 0, "magnetic_order": "none"}, "run_times": {"this_property": ["r²SCAN single point with band energies, 3 runs (28 atoms, 5×5×5 k-mesh): from 12 s (bands at 16 k-points) to 71 s (bands at 320 k-points) on 16 vCPUs (AMD EPYC), summing to 97 s.", "BoltzTraP2, band interpolation and Boltzmann transport, 2 runs (28 atoms): 3 s (12 bands, 29 irreducible k-points) and 4 s (11 bands, 16 irreducible k-points) on 4 vCPUs (AMD EPYC).", "Together these used 26 vCPU-minutes."]}}